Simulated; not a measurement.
{"formula": "Na3NiRh3S8", "space_group": "R-3m", "property": "Bader charges", "method": {"name": "r²SCAN, with Bader's analysis of the density", "program": "our DFT code", "known_error": "In our tests on over 100 crystals, our DFT code's and VASP's mean charges of an element differed by 0.01 e in the median, and by about 0.3 e at most, in perchlorates, where our DFT code's match a calculation with all the electrons."}, "notes": ["Sites are numbered by element in the order of the structure's list, and are given only where an element's atoms differ by 0.05 e or more.", "A Bader charge is not an oxidation state: in a salt it's usually smaller, and in an alloy it also counts how the atoms share the space.", "Our own script averages the atoms' charges, and gives any maximum of the density on a bond between two like atoms of a non-metal or metalloid to those atoms."], "values": {"mean_charges_e": {"Na": 0.86, "Ni": 0.76, "Rh": 0.64, "S": -0.66}, "charges_of_unlike_sites_e": {"S1": -0.73, "S2": -0.63}, "mean_basin_volumes_Å3": {"Na": 9.3, "Ni": 9.4, "Rh": 14.2, "S": 24.5}}, "structure": {"cell": {"a": 7.063, "c": 19.267}, "sites": [["Na", "9d", 0.5, 0, 0.5], ["Ni", "3a", 0, 0, 0], ["Rh", "9e", 0.5, 0, 0], ["S", "6c", 0, 0, 0.2694], ["S", "18h", 0.1614, 0.8386, 0.0613]], "relaxed_in": "r²SCAN", "starting_structure": "a calculated one from the Alexandria database"}, "ground_state": {"method": "r²SCAN", "program": "our DFT code", "energy_above_hull_meV_per_atom": 22, "magnetic_order": "none"}, "notes_on_the_results": {"notes": ["The remaining notes are on the crystal's structure and ground state.", "At its size, the gap in r²SCAN is typically 20 to 40% too narrow, by our tests, and can be under half the real one."]}, "run_times": {"this_property": ["Our DFT code, r²SCAN single point with Bader charges (15 atoms, 162 k-points): 67 s on 4 vCPUs (Intel Xeon)."]}}